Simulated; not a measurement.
{"formula": "BaPd(SO4)2", "space_group": "C2/m", "property": "point defect", "of": {"defect": "Tm on Pd's site"}, "method": {"name": "r²SCAN supercell at one k-point, searched from several starting structures in PBEsol, corrected for its size, and set against HSE06's band edges, with the 4f electrons of Tm held in the core, as many as Tm³⁺ has", "program": "VASP 6.6.1, with our DFT code for the band edges and the permittivity, and pydefect 0.10.1 for the correction", "known_error": "This sort of defect wasn't checked systematically, but donors' levels deeper than 0.1 eV were 0.4 eV from measured ones on average, and anion vacancies' 0.6 eV; any level at which the 4f shell of Tm gains or loses an electron is missing, and so is any charge that needs one; formation energies were 0.5 eV off for Schottky and Frenkel pairs, nearly all in halides, and a like calculation of neutral oxygen vacancies was 0.8 eV off."}, "notes": ["Charges from +1 to −1 were calculated, in a supercell of 48 atoms whose images lie 9.6 Å apart. There, at one mean-value k-point, away from Γ, VASP relaxed seven defect structures with PBEsol, and then, with r²SCAN, the best at each charge that the defect held. A relaxation stops, often at its first step in the second functional, once it is predicted to gain under 4 meV more in the first or 8 meV in the second, and that gain is counted. One that runs out of steps may have up to 50 meV left. The size correction (after Kumagai and Oba) uses a static permittivity of 4.9 to 8.3 by axis.", "Only the nearest neighbours are listed, so longer bonds may be left out.", "The remaining notes are on the crystal's structure and ground state.", "In our tests on compounds of Rh, Ir, Pd, Pt or Au with oxygen or a halogen, the gap in r²SCAN was typically 30 to 50% narrower than HSE06's, which may itself be too wide."], "caution": "Some of these results are doubtful; see the notes after them.", "structure": {"cell": {"a": 10.408, "b": 5.069, "c": 8.14, "beta": 118.7}, "sites": [["Ba", "2a", 0, 0, 0], ["Pd", "2c", 0, 0, 0.5], ["S", "4i", 0.406, 0, 0.232], ["O", "4i", 0.285, 0, 0.2724], ["O", "4i", 0.3637, 0, 0.0317], ["O", "8j", 0.0027, 0.2606, 0.314]], "relaxed_in": "r²SCAN", "starting_structure": "a calculated one from the Alexandria database"}, "values": {"stable_charges": null, "transition_levels": null, "formation_energy_with_fermi_level_at_valence_band_top_eV": null, "formation_energy_with_fermi_level_in_mid_gap_eV": null}, "ground_state": {"method": "r²SCAN", "program": "our DFT code", "energy_above_hull_meV_per_atom": 25, "magnetic_order": "none"}, "notes_on_the_results": {"notes": ["The band edges are HSE06's, by our DFT code, 3.3 eV apart. Aligned by the mean electrostatic potential, HSE06's valence-band top lies 1.08 eV below r²SCAN's, and its conduction-band bottom 0.68 eV above r²SCAN's, whose gap is 1.57 eV with the supercell's settings. Unless it is said below, a deep level stays put while those edges move, so its depth changes by that edge's shift.", "The defect's levels aren't settled, since at a charge of −1 a run didn't finish or didn't settle.", "The study goes on without counting those runs of the defect, so none of the numbers below is settled. That leaves no calculated state at a charge of −1, though one there may be stable. It may lie far lower, so any formation energy below may be far too high, and any charge beyond those that were calculated is a guess. As the Fermi level rises through the gap, the defect's charge goes from +1 to 0. (+1/0) lies 1.92 eV above the valence-band top and 1.40 eV below the conduction-band bottom: its electron traps itself on a single Pd (one with 4 O neighbours). That comes from the closed shell's own orbital, counted from the band edge, which avoids the self-interaction that spreads such a carrier. This level moves with that edge, so HSE06's shift is no part of its depth.", "At a charge of +1, it has 6 O at 2.17 to 2.41 Å, where Pd had 4 O at 2.02 Å, and lies 1.0 Å off the site. At a charge of 0 the defect has the trapped electron. 67% of its orbital is on one Pd, with 6% on one O nearby. The Pd's 4 bonds to O, of 2.02 Å, lengthen by between 0.11 and 0.24 Å.", "Formation energy, not settled: 1.93 eV with the Fermi level in mid-gap (0.27 eV at the valence-band top and 2.19 eV at the conduction-band bottom), under the conditions of growth that favour the defect most, with chemical potentials, counted from the elements at 0 K, of −10.36 eV for Tm and 0.00 eV for Pd, in equilibrium with elemental Pd, solid PdSO₄ from OQMD and solid Tm₂(SO₄)₃ (structure by analogy). These energies put the crystal 25 meV per atom above its competing phases of other formulas, which is within the functional's error, so it is taken as level with them, which narrows the chemical potentials' range or fixes them.", "At a charge of 0 the defect can capture a hole from the valence-band top, which frees 1.92 eV. Its luminescence isn't settled, since its levels aren't, so these numbers are only for information. The atoms then move, by 7.9 amu^½ Å in mass-weighted distance, and give 0.97 eV to phonons, so the emission peaks at 0.96 eV. Of that relaxation, 0.17 eV is the correction for the cell's size, mostly for the ions' polarisation beyond it. The motion and its forces are only those within the cell. By the forces that set off that motion, the phonons' mean energy is 65 meV, and so the Huang–Rhys factor is 15. That makes the band 0.59 eV wide at half its height in the cold, and 0.64 eV at 300 K. The two states' parabolas cross 0.24 eV up, which is the classical barrier to capture without light. Any error in HSE06's gap passes into these energies.", "At a charge of −1 at least one starting structure didn't settle, or rearranged the whole cell, and is left out. The 4f electrons of Tm are held in the core, so any band edge, level or trapping that they would bring is left out. Not every starting structure settled in the search for a distortion that traps an electron at a charge of +1, so a lower state at a charge of 0 may have been missed. At a charge of −1 the extra electrons spread widely from each of the search's usual starting structures that settled in PBEsol, whose conduction band lies too low. So two distorted starting structures were relaxed again at a k-point where that band lies 0.09 eV higher. None gave a settled structure with those electrons localised in the gap. A DX centre isn't ruled out.", "These further numbers aren't settled. At a charge of 0 the search for a trapped electron found one that is bound by 1.76 eV, but its level reached the gap's other edge, where this method can't follow it. The distortion that traps the electron costs 0.95 eV, so that its light would peak at 0.62 eV."]}, "run_times": {"this_property": ["Our DFT code, r²SCAN single point (12 atoms, 60 k-points): 12 s on 4 vCPUs (Intel Xeon).", "Our DFT code, HSE06 single point with band energies (12 atoms, 60 k-points, bands at 2 k-points): 52 s on 16 vCPUs (Intel Xeon).", "Our DFT code, r²SCAN single point with band energies (12 atoms, 100 k-points, bands at 4 k-points): 12 s on 4 vCPUs (Intel Xeon).", "Our DFT code, r²SCAN DFPT Γ-point phonons, permittivity and Born charges with their ground state (12 atoms, 100 k-points, further k-points of its own for the field's response): 56 s on 16 vCPUs (Intel Xeon).", "pydefect, finite-size charge corrections, 10 runs: 2 to 3 s each on 4 vCPUs (AMD EPYC), summing to 26 s.", "Its runs, timed or not, include those on the perfect crystal, and any on an element, but not those behind its hull of competing phases."]}}